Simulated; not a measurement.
{"formula": "Pb2ZrTiO6", "space_group": "R3m", "property": "a dopant's or impurity's charge states, levels and formation energy", "of": {"defect": "interstitial Cr"}, "series": ["Guests between the atoms in Pb2ZrTiO6 (R3m)", "Cr between the atoms in different crystals"], "results": {"r²SCAN": {"method": {"name": "r²SCAN supercell at one k-point, searched from several starting structures in PBEsol, corrected for its size, and set against HSE06's band edges, with the energies of the states that are stable or nearly so from a larger supercell of 130 atoms", "program": "VASP 6.6.1 for the supercells and the alignment of the band edges, and our DFT code for the host's permittivities, gap in HSE06 and competing phases, with our own scripts for the search, the relaxations and the size correction", "known_error": "As it's run here, against 10 measured levels of interstitials (all in Si or Ge), this method was 0.08 eV off on average, or 7% of the gap (18% at worst), where guessing mid-gap is 27% off. Any that it didn't find in the gap (2) count as at its edge. That passed our mark. The tests of the method as it's run here weren't blind: the calculation, and our rules for which values count, were refined after results on those cases had been seen, though nothing was fitted to them. Formation energies were checked only for 8 interstitial 3d metals in Si, and were 0.43 eV (16%) from measured ones on average, and mostly too low.", "formation_energies": "They are VASP's, all lowered by 0.12 eV, which is our DFT code's difference from it on single points at a charge of +3, each with its own elements. That is because VASP's PAW files here are lighter."}, "values": {"host_band_gap_in_HSE06_eV": 3.88, "stable_charges": [6, 5, 4, 3, 2, 1, 0], "further_charges_may_be_stable": true, "transition_levels": [{"charges": "+6/+5", "above_valence_band_eV": 0.32, "below_conduction_band_eV": 3.56}, {"charges": "+5/+4", "above_valence_band_eV": 0.56, "below_conduction_band_eV": 3.31}, {"charges": "+4/+3", "above_valence_band_eV": 0.97, "below_conduction_band_eV": 2.91}, {"charges": "+3/+2", "above_valence_band_eV": 1.94, "below_conduction_band_eV": 1.94}, {"charges": "+2/+1", "above_valence_band_eV": 3.21, "below_conduction_band_eV": 0.67}, {"charges": "+1/0", "above_valence_band_eV": 3.88, "below_conduction_band_eV": 0.0, "kind": "probably a shallow donor"}], "formation_energy_with_fermi_level_at_valence_band_top_eV": {"+6": -5.66, "+5": -5.34, "+4": -4.78, "+3": -3.81, "+2": -1.87, "+1": 1.35, "0": 5.22}, "formation_energy_with_fermi_level_in_mid_gap_eV": 2.01, "growth_for_these_energies": {"favours_the_defect": "most", "chemical_potentials_from_elements_at_0_K_eV": {"Cr": -2.4}, "in_equilibrium_with": ["the phases into which the crystal would decompose, in its place", "elemental Pb", "solid PbO from the Materials Project", "solid Cr₂O₃ from the Materials Project"]}, "unpaired_electrons": {"+6": 0, "+5": 1, "+4": 2, "+3": 3, "+2": 4, "+1": 3, "0": 2}, "capture_of_a_carrier": {"charge_before": 2, "captures": "hole", "zero_phonon_line_eV": 1.94, "relaxation_energy_eV": 0.53, "mean_phonon_energy_meV": 52, "huang_rhys_factor": null, "classical_barrier_to_nonradiative_capture_eV": 0.93, "emission_peak_if_radiative_eV": 1.41, "emission_width_at_300_K_eV": 0.45}}, "bader_charges": {"method": "Bader's partition of r²SCAN's density in our DFT code, on VASP's structures and spins, in units of e. They are usually much smaller than formal charges.", "by_the_cell's_charge": {"+6": {"guest": 1.95, "nearest_neighbours": [{"element": "O", "count": 4, "mean_charge": -1.07, "in_the_perfect_crystal": -1.3}]}, "+5": {"guest": 1.89, "nearest_neighbours": [{"element": "O", "count": 4, "mean_charge": -1.15, "in_the_perfect_crystal": -1.3}]}, "+4": {"guest": 1.81, "nearest_neighbours": [{"element": "O", "count": 4, "mean_charge": -1.23, "in_the_perfect_crystal": -1.3}]}, "+3": {"guest": 1.6, "nearest_neighbours": [{"element": "O", "count": 4, "mean_charge": -1.29, "in_the_perfect_crystal": -1.3}]}, "+2": {"guest": 1.38, "nearest_neighbours": [{"element": "O", "count": 4, "mean_charge": -1.31, "in_the_perfect_crystal": -1.3}]}, "+1": {"guest": 1.31, "nearest_neighbours": [{"element": "O", "count": 4, "mean_charge": -1.32, "in_the_perfect_crystal": -1.3}]}, "0": {"guest": 1.18, "nearest_neighbours": [{"element": "O", "count": 4, "mean_charge": -1.32, "in_the_perfect_crystal": -1.3}]}}}, "second_code": {"method": "Our DFT code repeated the stable states in r²SCAN as single points on VASP's structures and spins, with its own PAW files and its own energies of the elements. It then searched each for a lower electronic state, with the spin free and the atoms held. The structures, the band edges, any change in a larger supercell and any hydrogen-like estimate are taken from the first calculation, so those aren't checked.", "levels_above_valence_band": {"(+6/+5)": {"VASP_eV": 0.32, "dft_eV": 0.33, "difference_as_percent_of_the_gap": 0.5}, "(+5/+4)": {"VASP_eV": 0.56, "dft_eV": 0.58, "difference_as_percent_of_the_gap": 0.5}, "(+4/+3)": {"VASP_eV": 0.97, "dft_eV": 0.99, "difference_as_percent_of_the_gap": 0.4}, "(+3/+2)": {"VASP_eV": 1.94, "dft_eV": 2.01, "difference_as_percent_of_the_gap": 1.9}, "(+2/+1)": {"VASP_eV": 3.21, "dft_eV": 3.21, "difference_as_percent_of_the_gap": -0.1}, "(+1/0)": {"VASP_eV": 3.88, "dft_eV": 3.91, "difference_as_percent_of_the_gap": 0.7}}, "formation_energy_from_the_elements_in_mid_gap": {"VASP_eV": -0.27, "dft_eV": -0.38, "difference_as_percent": -43.8}, "search_by_charge": {"+6": "It found no state more than 0.05 eV lower.", "+5": "It found no state more than 0.05 eV lower.", "+4": "It found no state more than 0.05 eV lower.", "+3": "It found no state more than 0.05 eV lower.", "+2": "It found no state more than 0.05 eV lower.", "+1": "It found no state more than 0.05 eV lower.", "0": "It found no state more than 0.05 eV lower."}}, "g0w0": {"method": "Our DFT code ran G₀W₀ from r²SCAN, without spin–orbit coupling, on the host's own cell, with a k-mesh of 4×4×4, and on the defect's closed shells, with the supercell's 60 sites and one k-point. A closed shell's quasiparticle gives the level with the atoms held, and our own code corrects that for the cell's size, taking its charge as a point. VASP's energy of the relaxation that follows is added where an electron leaves, and subtracted where one arrives. A level that takes several electrons at once is the mean of its steps. These levels weren't converged in the cell's size or checked against measurements, and a d or f level can depend strongly on the functional from which G₀W₀ starts.", "host's_gap_eV": 4.11, "levels": {"(+6/+5)": {"r²SCAN's_level_as_percent_of_HSE06's_gap": 8, "G₀W₀'s_level_above_its_valence_band_eV": 0.55, "as_percent_of_its_gap": 13, "steps": [{"from_charge": 6, "to_charge": 5, "G₀W₀'s_level_with_the_atoms_held_eV": 1.31, "r²SCAN's_relaxation_energy_eV": 0.72, "change_in_a_larger_supercell_eV": -0.04}]}}}}, "HSE06": {"method": {"name": "HSE06 supercell at one k-point, with the atoms relaxed from where r²SCAN left them after a search in PBEsol, and also from where the other hybrid did, and corrected for its size, with r²SCAN's changes of energy in a larger supercell of 130 atoms", "program": "Our DFT code, after the semilocal runs in VASP 6.6.1, with our own scripts for the search, the relaxations and the size correction", "known_error": "As it's run here, against 9 measured levels of interstitials (all in Si or Ge), this method was 0.13 eV off on average, or 12% of the gap (28% at worst), where guessing mid-gap is 26% off. Any that it didn't find in the gap (2) count as at its edge. That missed our pass mark, since it lacked over a fifth of the levels. It gave no value for 1 more. The tests of the method as it's run here weren't blind: the calculation, and our rules for which values count, were refined after results on those cases had been seen, though nothing was fitted to them."}, "values": {"host_band_gap_eV": 3.92, "stable_charges": [5, 4, 3, 2, 1, 0], "further_charges_may_be_stable": true, "transition_levels": [{"charges": "+5/+4", "above_valence_band_eV": 0.02, "below_conduction_band_eV": 3.9}, {"charges": "+4/+3", "above_valence_band_eV": 0.66, "below_conduction_band_eV": 3.26}, {"charges": "+3/+2", "above_valence_band_eV": 1.96, "below_conduction_band_eV": 1.96}, {"charges": "+2/+1", "above_valence_band_eV": 2.99, "below_conduction_band_eV": 0.93}, {"charges": "+1/0", "above_valence_band_eV": 3.42, "below_conduction_band_eV": 0.5, "doubt": "One of its states may have a widely spread carrier, so it is less sure"}], "capture_of_a_carrier": {"charge_before": 2, "captures": "hole", "zero_phonon_line_eV": 1.96, "relaxation_energy_eV": 0.69, "mean_phonon_energy_meV": 55, "huang_rhys_factor": null, "classical_barrier_to_nonradiative_capture_eV": 0.58, "emission_peak_if_radiative_eV": 1.27, "emission_width_at_300_K_eV": 0.52}}}, "DD-RSH-CAM": {"method": {"name": "DD-RSH-CAM supercell at one k-point, with the atoms relaxed from where r²SCAN left them after a search in PBEsol, and also from where the other hybrid did, and corrected for its size, with r²SCAN's changes of energy in a larger supercell of 130 atoms", "program": "Our DFT code, after the semilocal runs in VASP 6.6.1, with our own scripts for the search, the relaxations and the size correction", "known_error": "As it's run here, against 9 measured levels of interstitials (all in Si or Ge), this method was 0.23 eV off on average, or 20% of the gap (54% at worst), and mostly too high, where guessing mid-gap is 26% off. Any that it didn't find in the gap (2) count as at its edge. That missed our pass mark, since it lacked over a fifth of the levels. It gave no value for 1 more. The tests of the method as it's run here weren't blind: the calculation, and our rules for which values count, were refined after results on those cases had been seen, though nothing was fitted to them."}, "values": {"host_band_gap_eV": 4.42, "stable_charges": [6, 4, 3, 2, 1, 0], "further_charges_may_be_stable": true, "transition_levels": [{"charges": "+6/+4", "above_valence_band_eV": 0.17, "below_conduction_band_eV": 4.25}, {"charges": "+4/+3", "above_valence_band_eV": 0.36, "below_conduction_band_eV": 4.05}, {"charges": "+3/+2", "above_valence_band_eV": 2.29, "below_conduction_band_eV": 2.13}, {"charges": "+2/+1", "above_valence_band_eV": 3.1, "below_conduction_band_eV": 1.32}, {"charges": "+1/0", "above_valence_band_eV": 3.43, "below_conduction_band_eV": 0.99, "doubt": "One of its states may have a widely spread carrier, so it is less sure"}], "capture_of_a_carrier": {"charge_before": 2, "captures": "hole", "zero_phonon_line_eV": 2.29, "relaxation_energy_eV": 0.72, "mean_phonon_energy_meV": 59, "huang_rhys_factor": null, "classical_barrier_to_nonradiative_capture_eV": 0.86, "emission_peak_if_radiative_eV": 1.57, "emission_width_at_300_K_eV": 0.54}}}}, "agreement": "The functionals r²SCAN, HSE06 and DD-RSH-CAM agree that this defect can turn positive (a donor level), but not on its charges: in r²SCAN it is stable at a charge of +6, +5, +4, +3, +2, +1 and 0; in HSE06 at +5, +4, +3, +2, +1 and 0; in DD-RSH-CAM at +6, +4, +3, +2, +1 and 0. A level counts here however deep it is, and needn't dope the crystal. Further charges may be stable in each. Of the levels that can be compared, (+1/0) differs most: r²SCAN, HSE06 and DD-RSH-CAM put it 100%, 87% and 78% of the way up their gaps, and differ by 22% of the gap. These results aren't independent: the hybrids start from r²SCAN's structures and spins, or from each other's, and try no other charge, and r²SCAN takes HSE06's band edges. At a charge of +6 their spins differ, with a net moment of 0 μB in r²SCAN, 2 μB in HSE06 and 2 μB in DD-RSH-CAM.", "formation_energy_from_the_elements_in_mid_gap": {"about": "The guest comes from its element at 0 K, and any atom that it replaces returns to its own, so no compound limits their chemical potentials. The Fermi level is in the middle of HSE06's gap, and each method has its own lowest charge there. The elements have r²SCAN's structures and magnetic orders in each method, but for weak moments and moves worth under 0.05 eV, and any change that r²SCAN found in a larger supercell is added in each. Unless it's noted otherwise, the r²SCAN and rev-vdW-DF2 values are VASP's, shifted by our DFT code's difference from it on single points in r²SCAN. The HSE06 value comes from the same code and supercells as its levels, with no dispersion forces. The rev-vdW-DF2 value comes from single points in VASP on r²SCAN's structures and spins, at each charge within 0.5 eV of the lowest in r²SCAN. HSE06's and rev-vdW-DF2's formation energies haven't been checked against measurements. The charge in mid-gap is +3 in r²SCAN, +3 in HSE06, +2 in rev-vdW-DF2. HSE06's value rests on elemental Cr, and a hybrid is poorly suited to a magnetic metal.", "r²SCAN": {"program": "VASP, shifted towards our DFT code", "charge": 3, "energy_eV": -0.38}, "HSE06": {"program": "our DFT code", "charge": 3, "energy_eV": -0.61, "by_charge_with_fermi_level_at_valence_band_top_eV": {"+5": -7.17, "+4": -7.15, "+3": -6.49, "+2": -4.53, "+1": -1.54, "0": 1.89}}, "rev-vdW-DF2": {"program": "VASP, shifted towards our DFT code", "charge": 2, "energy_eV": 0.34}, "agreement": {"on_the_sign": "they disagree", "spread_eV": 0.95, "spread_as_percent_of_the_mean_size": 214}}, "explaining_quantities": {"about": "These are for the first supercell, and the charges that came out stable, except those whose energy is only an estimate. Each functional relaxes from the last one's structure, and stops once it's predicted to gain under 8 meV more (16 in r²SCAN, after its first step), so distances may be a few hundredths of an Å off its own minimum, or still the last one's. One k-point can split bonds that should be equal, by as much as 6% for a soft centre in a narrow gap, and so a splitting of that size doesn't show a real distortion. A guest's move off its site may be false too. Orbitals are Kohn–Sham ones at the supercell's one k-point, which misses the band edges, and count from that functional's own valence-band top with no correction for the cell's charge, so they aren't transition levels. The nearest atoms needn't all be bonded.", "host_band_edges_on_r²SCAN's_structure_with_the_mean_potentials_aligned": {"r²SCAN": {"valence_band_top_eV": 0.0, "conduction_band_bottom_eV": 2.99}, "HSE06": {"valence_band_top_eV": -0.43, "conduction_band_bottom_eV": 3.45}}, "host_static_permittivity_in_r²SCAN_principal_values": [30.0, 177.4, 177.4], "r²SCAN": {"moments_and_shares": "within VASP's atomic spheres", "by_charge": {"+6": {"nearest_atoms_Å": {"O": [1.71, 1.74, 1.77, 1.79]}, "largest_move_of_a_host_atom_Å": 0.82, "the_cell's_moment_μB": 0, "highest_filled_orbital": {"eV": -0.3, "percent_on_the_guest": 0}, "lowest_empty_orbital": {"eV": 0.64, "percent_on_the_guest": 66}}, "+5": {"nearest_atoms_Å": {"O": [1.72, 1.76, 1.86, 1.87]}, "largest_move_of_a_host_atom_Å": 0.8, "the_cell's_moment_μB": 1, "moment_on_the_guest_μB": 1.03, "highest_filled_orbital": {"eV": -0.15, "percent_on_the_guest": 45}, "lowest_empty_orbital": {"eV": 0.68, "percent_on_the_guest": 63}}, "+4": {"nearest_atoms_Å": {"O": [1.83, 1.85, 1.86, 1.87]}, "largest_move_of_a_host_atom_Å": 0.7, "the_cell's_moment_μB": 2, "moment_on_the_guest_μB": 1.76, "highest_filled_orbital": {"eV": 0.01, "percent_on_the_guest": 48}, "lowest_empty_orbital": {"eV": 0.9, "percent_on_the_guest": 75}}, "+3": {"nearest_atoms_Å": {"O": [1.93, 1.93, 1.94, 1.94]}, "largest_move_of_a_host_atom_Å": 0.72, "the_cell's_moment_μB": 3, "moment_on_the_guest_μB": 2.57, "highest_filled_orbital": {"eV": 0.53, "percent_on_the_guest": 72}, "lowest_empty_orbital": {"eV": 1.76, "percent_on_the_guest": 53}}, "+2": {"nearest_atoms_Å": {"O": [1.97, 1.97, 1.97, 1.97]}, "largest_move_of_a_host_atom_Å": 0.85, "the_cell's_moment_μB": 4, "moment_on_the_guest_μB": 3.02, "highest_filled_orbital": {"eV": 1.49, "percent_on_the_guest": 52}, "lowest_empty_orbital": {"eV": 3.02, "percent_on_the_guest": 2}}, "+1": {"nearest_atoms_Å": {"O": [1.99, 1.99, 2.01, 2.01]}, "largest_move_of_a_host_atom_Å": 0.91, "the_cell's_moment_μB": 3, "moment_on_the_guest_μB": 2.92, "highest_filled_orbital": {"eV": 2.66, "percent_on_the_guest": 10}, "lowest_empty_orbital": {"eV": 3.09, "percent_on_the_guest": 1}}, "0": {"nearest_atoms_Å": {"O": [1.99, 2.0, 2.01, 2.01]}, "largest_move_of_a_host_atom_Å": 0.84, "the_cell's_moment_μB": 2, "moment_on_the_guest_μB": 2.55, "highest_filled_orbital": {"eV": 2.64, "percent_on_the_guest": 26}, "lowest_empty_orbital": {"eV": 3.09, "percent_on_the_guest": 1}}}}, "HSE06": {"moments_and_shares": "Hirshfeld's and Voronoi's, in our DFT code", "by_charge": {"+5": {"nearest_atoms_Å": {"O": [1.71, 1.75, 1.85, 1.87]}, "largest_move_of_a_host_atom_Å": 0.82, "the_cell's_moment_μB": 1, "moment_on_the_guest_μB": 1.09, "highest_filled_orbital": {"eV": -0.28, "percent_on_the_guest": 0}, "lowest_empty_orbital": {"eV": 1.61, "percent_on_the_guest": 57}}, "+4": {"nearest_atoms_Å": {"O": [1.83, 1.84, 1.85, 1.86]}, "largest_move_of_a_host_atom_Å": 0.71, "the_cell's_moment_μB": 2, "moment_on_the_guest_μB": 1.86, "highest_filled_orbital": {"eV": -0.2, "percent_on_the_guest": 2}, "lowest_empty_orbital": {"eV": 2.07, "percent_on_the_guest": 70}}, "+3": {"nearest_atoms_Å": {"O": [1.92, 1.93, 1.93, 1.93]}, "largest_move_of_a_host_atom_Å": 0.73, "the_cell's_moment_μB": 3, "moment_on_the_guest_μB": 2.71, "highest_filled_orbital": {"eV": -0.19, "percent_on_the_guest": 10}, "lowest_empty_orbital": {"eV": 2.65, "percent_on_the_guest": 49}}, "+2": {"nearest_atoms_Å": {"O": [1.97, 1.98, 1.98, 1.98]}, "largest_move_of_a_host_atom_Å": 0.89, "the_cell's_moment_μB": 4, "moment_on_the_guest_μB": 3.3, "highest_filled_orbital": {"eV": 1.39, "percent_on_the_guest": 46}, "lowest_empty_orbital": {"eV": 3.96, "percent_on_the_guest": 2}}, "+1": {"nearest_atoms_Å": {"O": [1.99, 1.99, 1.99, 1.99]}, "largest_move_of_a_host_atom_Å": 0.95, "the_cell's_moment_μB": 3, "moment_on_the_guest_μB": 3.27, "highest_filled_orbital": {"eV": 2.18, "percent_on_the_guest": 3}, "lowest_empty_orbital": {"eV": 4.05, "percent_on_the_guest": 1}}, "0": {"nearest_atoms_Å": {"O": [1.98, 1.99, 1.99, 1.99]}, "largest_move_of_a_host_atom_Å": 0.98, "the_cell's_moment_μB": 2, "moment_on_the_guest_μB": 3.26, "highest_filled_orbital": {"eV": 2.4, "percent_on_the_guest": 2}, "lowest_empty_orbital": {"eV": 4.03, "percent_on_the_guest": 8}}}}, "DD-RSH-CAM": {"moments_and_shares": "Hirshfeld's and Voronoi's, in our DFT code", "by_charge": {"+6": {"nearest_atoms_Å": {"O": [1.79, 1.8, 1.81, 1.91]}, "largest_move_of_a_host_atom_Å": 1.09, "the_cell's_moment_μB": 2, "moment_on_the_guest_μB": 2.08, "highest_filled_orbital": {"eV": -0.28, "percent_on_the_guest": 0}, "lowest_empty_orbital": {"eV": 1.72, "percent_on_the_guest": 14}}, "+4": {"nearest_atoms_Å": {"O": [1.82, 1.84, 1.84, 1.85]}, "largest_move_of_a_host_atom_Å": 0.75, "the_cell's_moment_μB": 2, "moment_on_the_guest_μB": 1.96, "highest_filled_orbital": {"eV": -0.17, "percent_on_the_guest": 2}, "lowest_empty_orbital": {"eV": 2.71, "percent_on_the_guest": 43}}, "+3": {"nearest_atoms_Å": {"O": [1.92, 1.93, 1.93, 1.93]}, "largest_move_of_a_host_atom_Å": 0.77, "the_cell's_moment_μB": 3, "moment_on_the_guest_μB": 2.78, "highest_filled_orbital": {"eV": -0.2, "percent_on_the_guest": 2}, "lowest_empty_orbital": {"eV": 3.46, "percent_on_the_guest": 47}}, "+2": {"nearest_atoms_Å": {"O": [1.98, 1.98, 1.98, 1.99]}, "largest_move_of_a_host_atom_Å": 0.93, "the_cell's_moment_μB": 4, "moment_on_the_guest_μB": 3.42, "highest_filled_orbital": {"eV": 1.24, "percent_on_the_guest": 43}, "lowest_empty_orbital": {"eV": 4.63, "percent_on_the_guest": 1}}, "+1": {"nearest_atoms_Å": {"O": [1.98, 1.99, 1.99, 1.99]}, "largest_move_of_a_host_atom_Å": 0.99, "the_cell's_moment_μB": 3, "moment_on_the_guest_μB": 3.41, "highest_filled_orbital": {"eV": 1.43, "percent_on_the_guest": 1}, "lowest_empty_orbital": {"eV": 4.67, "percent_on_the_guest": 4}}, "0": {"nearest_atoms_Å": {"O": [1.99, 1.99, 1.99, 1.99]}, "largest_move_of_a_host_atom_Å": 1.01, "the_cell's_moment_μB": 2, "moment_on_the_guest_μB": 3.41, "highest_filled_orbital": {"eV": 1.69, "percent_on_the_guest": 1}, "lowest_empty_orbital": {"eV": 4.67, "percent_on_the_guest": 7}}}}}, "structure": {"host": {"relaxed_in": "r²SCAN", "relaxed_by": "our DFT code", "cell": {"a": 5.734, "c": 14.243}, "sites": [["Pb", "3a", 0, 0, 0], ["Pb", "3a", 0, 0, 0.4975], ["Zr", "3a", 0, 0, 0.7297], ["Ti", "3a", 0, 0, 0.2297], ["O", "9b", 0.1667, 0.8333, 0.2936], ["O", "9b", 0.1768, 0.8232, 0.7988]], "starting_structure": "a calculated one from the Materials Project"}, "defect_in_r²SCAN": {"supercell_vectors_Å": [[5.734, -6.621, -4.748], [-2.867, 8.276, -4.748], [5.734, 6.621, 4.748]], "the_16_nearest_atoms_from_the_guest_by_charge_Å": {"+6": [["O", 1.19, 0.7, -1.01], ["O", 1.19, -0.75, 1.02], ["O", -1.3, 0.69, -0.98], ["O", -1.31, -0.71, 0.99], ["Pb", -0.44, 1.9, 1.79], ["Pb", -0.45, -2.3, -1.24], ["Ti", 3.0, -0.02, 0.03], ["Zr", -0.11, 1.72, -2.49], ["Ti", -3.11, -0.1, 0.09], ["Zr", -0.12, -1.81, 2.54], ["O", 2.83, -1.53, -1.22], ["O", 2.86, 1.6, 1.07], ["O", -2.83, 1.58, 1.18], ["O", -2.83, -1.63, -1.14], ["O", -0.31, -3.34, 1.09], ["O", -0.29, 0.07, 3.52]], "+5": [["O", -1.22, 0.7, -1.0], ["O", 1.27, -0.73, 0.98], ["O", -1.31, -0.76, 1.08], ["O", 1.35, 0.72, -1.06], ["Pb", 0.33, 1.9, 1.78], ["Pb", 0.35, -2.29, -1.27], ["Ti", -2.98, -0.08, 0.07], ["Zr", 0.09, 1.69, -2.47], ["Ti", 3.07, -0.04, 0.08], ["Zr", 0.0, -1.76, 2.53], ["O", 2.83, 1.57, 1.17], ["O", 2.82, -1.64, -1.17], ["O", -2.9, -1.56, -1.21], ["O", -2.93, 1.64, 1.04], ["O", 0.24, -3.35, 1.11], ["O", 0.27, 0.07, 3.55]], "+4": [["O", 0.05, -1.48, -1.09], ["O", -1.28, 0.8, -1.06], ["O", 1.33, -0.75, 1.06], ["O", 0.0, 1.55, 1.06], ["Pb", -1.72, -0.98, 1.73], ["Pb", 2.03, 1.27, -1.13], ["Zr", -1.45, -0.79, -2.43], ["Ti", 1.6, -2.52, 0.1], ["Ti", -1.4, 2.66, 0.1], ["Zr", 1.53, 0.91, 2.5], ["O", 0.1, -3.31, 1.08], ["O", 0.02, 3.28, -1.21], ["O", 2.85, -1.67, -1.2], ["O", -2.84, 1.8, 1.09], ["O", 2.95, 1.7, 1.07], ["O", -2.89, -1.71, -1.28]], "+3": [["O", 0.08, -1.56, -1.14], ["O", -1.35, 0.85, -1.1], ["O", 1.39, -0.8, 1.09], ["O", 0.0, 1.61, 1.09], ["Pb", -1.71, -0.98, 1.75], ["Pb", 2.03, 1.25, -1.14], ["Zr", -1.43, -0.79, -2.38], ["Ti", 1.58, -2.5, 0.12], ["Ti", -1.39, 2.63, 0.12], ["Zr", 1.51, 0.89, 2.49], ["O", 0.08, -3.31, 1.09], ["O", 0.0, 3.3, -1.22], ["O", -2.85, 1.8, 1.11], ["O", 2.88, -1.7, -1.2], ["O", 2.95, 1.7, 1.09], ["O", -2.88, -1.74, -1.27]], "+2": [["O", 0.04, -1.61, -1.13], ["O", 1.39, -0.85, 1.11], ["O", -1.39, 0.84, -1.11], ["O", -0.05, 1.63, 1.11], ["Pb", 1.94, 1.14, -1.43], ["Pb", -1.86, -1.04, 1.67], ["Zr", -1.47, -0.82, -2.36], ["Ti", 1.51, -2.52, 0.11], ["Ti", -1.43, 2.58, 0.11], ["Zr", 1.44, 0.84, 2.48], ["O", 0.01, -3.34, 1.09], ["O", -0.1, 3.32, -1.22], ["O", 2.83, -1.75, -1.22], ["O", -2.9, 1.72, 1.11], ["O", 2.93, 1.69, 1.15], ["O", -2.93, -1.78, -1.24]], "+1": [["O", -1.38, 0.84, -1.16], ["O", 0.01, -1.62, -1.16], ["O", 0.08, 1.61, 1.19], ["O", 1.41, -0.77, 1.2], ["Pb", -1.9, -1.08, 1.58], ["Pb", 1.95, 1.12, -1.48], ["Ti", -1.41, -0.8, -2.3], ["Zr", 1.46, -2.51, 0.09], ["Zr", -1.4, 2.55, 0.1], ["Ti", 1.42, 0.83, 2.44], ["O", 2.89, 1.58, 1.15], ["O", -2.87, -1.62, -1.29], ["O", -2.94, 1.66, 1.16], ["O", 0.07, 0.09, 3.57], ["O", 2.93, -1.69, -1.28], ["O", -0.07, -0.08, -3.62]], "0": [["O", 0.05, -1.61, -1.18], ["O", -1.38, 0.86, -1.16], ["O", 1.44, -0.84, 1.12], ["O", -0.04, 1.66, 1.13], ["Pb", -1.89, -1.1, 1.53], ["Pb", 1.9, 1.14, -1.5], ["Ti", 1.38, -2.47, 0.02], ["Ti", -1.44, 2.46, 0.03], ["Zr", -1.45, -0.82, -2.38], ["Zr", 1.36, 0.81, 2.45], ["O", 2.91, 1.7, 1.05], ["O", 0.03, -3.37, 1.06], ["O", -2.93, 1.7, 1.02], ["O", 2.83, -1.72, -1.25], ["O", -0.1, 3.32, -1.25], ["O", -2.92, -1.71, -1.28]]}}}, "notes": {"on all the methods": ["Charges from +6 to 0 were calculated, in a supercell of 60 atoms whose images lie 10.0 Å apart. There, at one mean-value k-point, away from Γ, VASP relaxed 166 defect structures with PBEsol, and then, with r²SCAN, the best at each charge that the defect held. A relaxation stops, often at its first step in the second functional, once it is predicted to gain under 4 meV more in the first or 8 meV in the second (16 after its first step), and that gain is counted. One that runs out of steps may have up to 50 meV left. The size correction (after Kumagai and Oba) uses a static permittivity of 30 to 177 by axis. Of the structures in PBEsol, 84 began from random places, at charges of +6, +5, +4, +3, +2, +1 and 0, and eleven of these came to no usable end. Where PBEsol left other forms near the best there, the lowest few were relaxed in r²SCAN too. That stage, with its finds carried to nearby charges, lowered the first supercell's own state by 0.33 eV at +6, 0.19 eV at +5 and 0.08 eV at +1. Since the first supercell's size can decide between close structures, three more of them, at charges of +5, +4 and +3, were relaxed in r²SCAN in a larger one too. Of those, one gave no usable energy. No clearly lower state came of that.", "Only its likeliest places and some random ones were calculated, so a lower one may have been missed.", "A guest that takes a host atom's site, and leaves that atom between the others, can count as this defect too, but the search often misses such forms. The values aren't compared with those of the two as separate defects, which may cost less.", "Only the nearest neighbours are listed, so longer bonds may be left out.", "Every value leaves out spin–orbit coupling, which in r²SCAN narrows the host's gap by 0.03 eV (1%).", "The host was relaxed with its symmetry kept. On a coarser k-mesh that both codes took, VASP's gap with the supercell's PAW files differs from our DFT code's in HSE06 by −0.056 eV (−1.4%), and in DD-RSH-CAM by +0.013 eV (+0.3%). The conduction-band bottom is set by our DFT code's gap, so depths below it from VASP's cells would change by as much against VASP's own.", "DD-RSH-CAM's share of exact exchange comes from the electronic permittivity in r²SCAN, and wasn't made self-consistent. Fitted to the screening in the random-phase approximation on r²SCAN's bands, its inverse range is 1.40 Å⁻¹.", "The search can still miss a lower structure. In 91 settled defects of a random sample, twelve further random starting structures at each charge that they held lowered the least energy at some Fermi level by over 0.1 eV in 11, in r²SCAN's first supercell. The median of those falls was 0.4 eV (17% of the gap), and the largest 1.9 eV. Counting unstable charges too, 27 of 424 states fell by over 0.1 eV. This record's values include no such further random structures.", "At a charge of +6, +5 and +1, the stage with random starts replaced the search's earlier state, for a gain of under 0.5 eV. That earlier state may not have gone on to any larger supercell or hybrid, where it could be the lower. ", "To scale any error here, 0.1 eV is 2.6% of this crystal's gap in HSE06. The tests and other runs of ours that the methods' notes cite mostly used earlier builds of the programs."], "on r²SCAN": ["Aligned by the mean electrostatic potential, HSE06's valence-band top lies 0.43 eV below r²SCAN's, and its conduction-band bottom 0.46 eV above r²SCAN's, whose gap is 2.99 eV with the supercell's settings. Unless it is said below, a deep level stays put while those edges move, so its depth changes by that edge's shift.", "With r²SCAN, VASP also relaxed the states that are stable or nearly so in a larger supercell, of 130 atoms whose images lie 12.8 Å apart, and corrected them likewise. That changed their energies by +0.20 eV at +6, +0.16 eV at +5, +0.14 eV at +4, +0.15 eV at +3, +0.17 eV at +2, +0.10 eV at +1 and +0.13 eV at 0. The results include those changes, while the structures and the relaxation that follows a capture are the first cell's. Any other charge takes the change of the nearest one that was repeated. Counting from the valence-band top, the first cell alone gave (+6/+5) at 0.36 eV; (+5/+4) at 0.58 eV; (+4/+3) at 0.97 eV; (+3/+2) at 1.92 eV; (+2/+1) at 3.29 eV; (+1/0) at 3.85 eV. A still larger cell might move the formation energy by up to as much again, either way.", "At a charge of 0 the electron has a wide orbital made of the band's own states, so that electron's energy is counted from the conduction-band bottom, and moves with it from r²SCAN to HSE06.", "At a charge of +4, with two unpaired electrons and 89% of the atoms' spin on one Cr, it has 4 O at 1.83 to 1.87 Å, and one Pb atom has moved 0.7 Å away from it. At a charge of +3, with three unpaired electrons and 90% of the atoms' spin on one Cr, it has 4 O at 1.94 Å, and one Pb atom has moved 0.7 Å away from it. At a charge of +5, with one unpaired electron and 70% of the atoms' spin on one Cr, it has 4 O at 1.72 to 1.87 Å, and one Pb atom has moved 0.8 Å away from it. At a charge of +2, with four unpaired electrons and 88% of the atoms' spin on one Cr, it has 4 O at 1.97 Å, and one Pb atom has moved 0.9 Å away from it. At a charge of +6, it has 4 O at 1.71 to 1.79 Å, and one Pb atom has moved 0.8 Å away from it.", "These energies put the crystal 31 meV per atom above its competing phases of other formulas, so it is taken as level with them, which narrows the chemical potentials' range or fixes them. From its element at 0 K, whatever else that would form, it costs 2.40 eV less.", "At a charge of +2 the defect can capture a hole from the valence-band top, which frees 1.94 eV. The atoms then move, by 5.4 amu^½ Å in mass-weighted distance, and give 0.53 eV to phonons, so the emission peaks at 1.41 eV. Of that relaxation, 0.25 eV is the correction for the cell's size, mostly for the ions' polarisation beyond it. The motion and its forces are only those within the cell. By the forces that set off that motion, the phonons' mean energy is 52 meV. That makes the band 0.39 eV wide at half its height in the cold, and 0.45 eV at 300 K. The two states' parabolas cross 0.93 eV up, which is the classical barrier to capture without light. Any error in HSE06's gap passes into these energies. Stiff modes rule the phonons' mean energy, and far softer ones the atoms' motion, so that Huang–Rhys factor can't be trusted. This isn't the light of a transition within Cr's own d or f shells, which wasn't calculated. In our tests of an earlier version of this method in GaN, emission peaks were 0.15 to 0.9 eV too low, or 4 to 26% of its gap.", "At a charge of +6 at least one starting structure didn't settle, or moved atoms too far out for this cell, and is left out. Where Cr has a partly filled d or f shell, its levels are less sure, since r²SCAN misplaces such a shell. No run was made at a negative charge, since the search stops where PBEsol shows no level of the defect's own for more electrons, so such a state isn't ruled out. At a charge of +6 the correction for the cell's size is 1.9 eV. It takes the charge as a point, and hasn't been tested here at so high a charge, so what rests on that state is less sure than usual.", "O₂ is taken as no richer than at 1000 K and 1 bar, and all else is at 0 K. With the Fermi level less than 1.27 eV above the valence-band top its energy is below zero, so it would form until it had pushed the Fermi level back.", "The level (+1/0) is probably shallow, since nearly all of its depth is the correction for the cell's size. The size correction reaches 1.9 eV in the first supercell, so the energy at a charge of +6 is less sure. The level (+6/+5) lies inside r²SCAN's own valence band, and would leave the gap if it moved with that edge to HSE06's. Its structure at a charge of +1 and 0 isn't described here, and may differ by bonds that are broken or made. In such a compound of Pb and Ti, HSE06's gap may be too wide as well as too narrow, and the levels' depths err with it. The edges' error also passes into the formation energies of charged states, and of those with a shallow or localised carrier.", "The chemical potentials rest on energies at 0 K in r²SCAN, by our DFT code, of the elements, the host and any competing phases, each relaxed within its symmetry and searched for lower magnetic states in small cells. Those phases were picked from lists of known and predicted crystals by earlier calculations and learned potentials' estimates, so one may have been missed. Unmeasured cells that seem to be only the host with a little of the guest weren't counted."], "on HSE06": ["Our DFT code then relaxed the perfect cell and nine of the defect's structures in HSE06, on the same lattice. The perfect cell's atoms moved by up to 0.04 Å, which gained 0.07 eV, and the defect's structures were given the same moves beforehand. The valence-band top and the gap of 3.92 eV are HSE06's by our DFT code for the crystal's own cell, whose atoms were relaxed likewise, but on a k-mesh and with its symmetry kept. That widened the gap by 0.04 eV.", "At each structure's end our DFT code searched for a lower electronic state, with the net spin free. The atoms were held in that search, so it can miss a state that is lower only once they have moved. For the states that count it found none more than 0.03 eV lower.", "At a charge of +6 the defect was also relaxed from the structure and spin that it has in DD-RSH-CAM, which gave the state that counts, whose gain on relaxing is from there. At a charge of 0 the defect was also relaxed from the structure and spin that it has in DD-RSH-CAM, which gave no clearly lower state that it holds tightly.", "With r²SCAN, VASP also relaxed the states that are stable or nearly so in a larger supercell, of 130 atoms whose images lie 12.8 Å apart, and corrected them likewise. That changed their energies by +0.20 eV at +6, +0.16 eV at +5, +0.14 eV at +4, +0.15 eV at +3, +0.17 eV at +2, +0.10 eV at +1 and +0.13 eV at 0. HSE06 wasn't run in that cell, and its energies at those charges are given the same changes. Any other charge takes the change of the nearest one that was repeated.", "As the Fermi level rises through the gap, the defect's charge goes from +5 to +4, then +3, then +2, then +1, then 0. (+5/+4) lies 0.02 eV above the valence-band top and 3.90 eV below the conduction-band bottom. (+4/+3) lies 0.66 eV above the valence-band top and 3.26 eV below the conduction-band bottom. (+3/+2) lies 1.96 eV above the valence-band top and 1.96 eV below the conduction-band bottom. (+2/+1) lies 2.99 eV above the valence-band top and 0.93 eV below the conduction-band bottom. (+1/0) lies 3.42 eV above the valence-band top and 0.50 eV below the conduction-band bottom. No negative state was found to be stable in the gap.", "Counting from the valence-band top, the study from r²SCAN's energies, in HSE06's gap of 3.88 eV on r²SCAN's structure, has (+6/+5) at 0.31 eV; (+5/+4) at 0.56 eV; (+4/+3) at 0.97 eV; (+3/+2) at 1.94 eV; (+2/+1) at 3.21 eV; (+1/0) at 3.88 eV.", "At a charge of +4, with two unpaired electrons and 85% of the atoms' spin on one Cr, it has 4 O at 1.83 to 1.86 Å, and one Pb atom has moved 0.7 Å away from it. At a charge of +5, with one unpaired electron and 70% of the atoms' spin on one Cr, it has 4 O at 1.71 to 1.87 Å, and one Pb atom has moved 0.8 Å away from it. At a charge of +3, with three unpaired electrons and 87% of the atoms' spin on one Cr, it has 4 O at 1.93 Å, and one Pb atom has moved 0.7 Å away from it. At a charge of +2, with four unpaired electrons and 82% of the atoms' spin on one Cr, it has 4 O at 1.98 Å, and one Pb atom has moved 0.9 Å away from it. At a charge of +1, with three unpaired electrons and 71% of the atoms' spin on one Cr, it has 4 O at 1.99 Å, and one Pb atom has moved 1.0 Å away from it.", "The defect's own relaxation in HSE06 gained 0.07 eV at +6, 0.08 eV at +5, 0.05 eV at +4, 0.04 eV at +3, 0.05 eV at +2, 0.21 eV at +1 and 0.71 eV at 0.", "At a charge of +2 the defect can capture a hole from the valence-band top, which frees 1.96 eV. The atoms then move, by 5.4 amu^½ Å in mass-weighted distance, and give 0.69 eV to phonons, so the emission peaks at 1.27 eV. Of that relaxation, 0.31 eV is the correction for the cell's size, mostly for the ions' polarisation beyond it. The motion and its forces are only those within the cell. By the forces that set off that motion, the phonons' mean energy is 55 meV. That makes the band 0.46 eV wide at half its height in the cold, and 0.52 eV at 300 K. The two states' parabolas cross 0.58 eV up, which is the classical barrier to capture without light. Any error in HSE06's gap passes into these energies. Stiff modes rule the phonons' mean energy, and far softer ones the atoms' motion, so that Huang–Rhys factor can't be trusted. This isn't the light of a transition within Cr's own d or f shells, which wasn't calculated. This hybrid's light, as it's calculated here, wasn't checked against measurement.", "At a charge of +6 at least one starting structure didn't settle, or moved atoms too far out for this cell, and is left out. Where Cr has a partly filled d or f shell, its levels are less sure, since its starting structures and spins come from semilocal functionals, and a hybrid too can misplace such a shell. No run was made at a negative charge, since the search stops where PBEsol shows no level of the defect's own for more electrons, so such a state isn't ruled out. That near the valence-band top, and at so high a charge, (+5/+4) may not lie in the gap at all, given the error of the correction for the cell's size. At a charge of +5 the correction for the cell's size is 0.2 eV. It takes the charge as a point, and hasn't been tested here at so high a charge, so what rests on that state is less sure than usual.", "In such a compound of Pb and Ti, HSE06's gap may be too wide as well as too narrow, and the levels' depths err with it."], "on DD-RSH-CAM": ["Our DFT code then relaxed the perfect cell and nine of the defect's structures in DD-RSH-CAM, on the same lattice. The perfect cell's atoms moved by up to 0.06 Å, which gained 0.17 eV, and the defect's structures were given the same moves beforehand. The valence-band top and the gap of 4.42 eV are DD-RSH-CAM's by our DFT code for the crystal's own cell, whose atoms were relaxed likewise, but on a k-mesh and with its symmetry kept. That widened the gap by 0.05 eV. DD-RSH-CAM's share of exact exchange falls from 100% at short range to 16% at long range, which is the inverse of the crystal's electronic permittivity, and is half way between at 0.3 Å. Where a band edge is made of d levels whose shell isn't full, DD-RSH-CAM's gap can be far too wide: by 1 to 3 eV in the monoxides from MnO to NiO (Liu et al., 2020, J. Phys.: Condens. Matter 32, 015502). In our tests it is 0.7 eV too wide in TiO₂, whose shell is empty, and in LiCoO₂, whose cobalt has no moment, it is 6.5 eV where HSE06 gives 4.2.", "At each structure's end our DFT code searched for a lower electronic state, with the net spin free. The atoms were held in that search, so it can miss a state that is lower only once they have moved. At a charge of +6 the state that counts is that search's, with two unpaired electrons, and lies 1.34 eV below the state with no net spin from which the search began, which is part of its gain on relaxing.", "At a charge of +6 the defect was also relaxed from the structure and spin that it has in HSE06, which gave no clearly lower state that it holds tightly. At a charge of 0 the defect was also relaxed from the structure and spin that it has in HSE06, which gave the state that counts, whose gain on relaxing is from there.", "With r²SCAN, VASP also relaxed the states that are stable or nearly so in a larger supercell, of 130 atoms whose images lie 12.8 Å apart, and corrected them likewise. That changed their energies by +0.20 eV at +6, +0.16 eV at +5, +0.14 eV at +4, +0.15 eV at +3, +0.17 eV at +2, +0.10 eV at +1 and +0.13 eV at 0. DD-RSH-CAM wasn't run in that cell, and its energies at those charges are given the same changes. Any other charge takes the change of the nearest one that was repeated.", "As the Fermi level rises through the gap, the defect's charge goes from +6 to +4, then +3, then +2, then +1, then 0. (+6/+4) lies 0.17 eV above the valence-band top and 4.25 eV below the conduction-band bottom. It takes more than one electron at once (negative U), and there the charge +5 lies 0.62 eV higher. (+4/+3) lies 0.36 eV above the valence-band top and 4.05 eV below the conduction-band bottom. (+3/+2) lies 2.29 eV above the valence-band top and 2.13 eV below the conduction-band bottom. (+2/+1) lies 3.10 eV above the valence-band top and 1.32 eV below the conduction-band bottom. (+1/0) lies 3.43 eV above the valence-band top and 0.99 eV below the conduction-band bottom. No negative state was found to be stable in the gap.", "Counting from the valence-band top, the study from r²SCAN's energies, in HSE06's gap of 3.9 eV, has (+6/+5) at 0.31 eV; (+5/+4) at 0.56 eV; (+4/+3) at 0.97 eV; (+3/+2) at 1.94 eV; (+2/+1) at 3.21 eV; (+1/0) at 3.88 eV. That puts (+6/+5) 3.56 eV, (+5/+4) 3.32 eV, (+4/+3) 2.91 eV, (+3/+2) 1.94 eV, (+2/+1) 0.67 eV and (+1/0) 0.00 eV below HSE06's conduction-band bottom.", "At a charge of +4, with two unpaired electrons and 87% of the atoms' spin on one Cr, it has 4 O at 1.82 to 1.85 Å, and one Pb atom has moved 0.7 Å away from it. At a charge of +3, with three unpaired electrons and 89% of the atoms' spin on one Cr, it has 4 O at 1.93 Å, and one Pb atom has moved 0.8 Å away from it. At a charge of +6, with two unpaired electrons and 84% of the atoms' spin on one Cr, it has 4 O at 1.79 to 1.91 Å, and one Pb atom has moved 1.1 Å away from it. At a charge of +2, with four unpaired electrons and 86% of the atoms' spin on one Cr, it has 4 O at 1.98 Å, and one Pb atom has moved 0.9 Å away from it. At a charge of +1, with three unpaired electrons and 72% of the atoms' spin on one Cr, it has 4 O at 1.99 Å, and one Pb atom has moved 1.0 Å away from it.", "The defect's own relaxation in DD-RSH-CAM gained 1.69 eV at +6, 0.16 eV at +5, 0.11 eV at +4, 0.09 eV at +3, 0.11 eV at +2, 0.35 eV at +1 and 0.05 eV at 0.", "At a charge of +2 the defect can capture a hole from the valence-band top, which frees 2.29 eV. The atoms then move, by 5.5 amu^½ Å in mass-weighted distance, and give 0.72 eV to phonons, so the emission peaks at 1.57 eV. Of that relaxation, 0.30 eV is the correction for the cell's size, mostly for the ions' polarisation beyond it. The motion and its forces are only those within the cell. By the forces that set off that motion, the phonons' mean energy is 59 meV. That makes the band 0.48 eV wide at half its height in the cold, and 0.54 eV at 300 K. The two states' parabolas cross 0.86 eV up, which is the classical barrier to capture without light. Any error in DD-RSH-CAM's gap passes into these energies. Stiff modes rule the phonons' mean energy, and far softer ones the atoms' motion, so that Huang–Rhys factor can't be trusted. This isn't the light of a transition within Cr's own d or f shells, which wasn't calculated. This hybrid's light, as it's calculated here, wasn't checked against measurement.", "At a charge of +6 at least one starting structure didn't settle, or moved atoms too far out for this cell, and is left out. Where Cr has a partly filled d or f shell, its levels are less sure, since its starting structures and spins come from semilocal functionals, and a hybrid too can misplace such a shell. No run was made at a negative charge, since the search stops where PBEsol shows no level of the defect's own for more electrons, so such a state isn't ruled out. That near the valence-band top, and at so high a charge, (+6/+4) may not lie in the gap at all, given the error of the correction for the cell's size. At a charge of +6 the correction for the cell's size is 0.5 eV. It takes the charge as a point, and hasn't been tested here at so high a charge, so what rests on that state is less sure than usual."]}, "run_times": ["HSE06 single point, with a search for lower states, in our DFT code, 2 runs (60 to 61 atoms): 232 to 926 s each on 8 vCPUs (AMD EPYC, Intel Xeon).", "HSE06 relaxation, with a search for lower states, in our DFT code, 11 runs (60 to 61 atoms): 218 to 2,685 s each on 8 vCPUs (AMD EPYC, Intel Xeon).", "HSE06 band edges of the host in our DFT code (10 atoms): 26 s on 16 vCPUs (AMD EPYC).", "HSE06 relaxation of the host's own cell in our DFT code (10 atoms): 149 s on 8 vCPUs (Intel Xeon).", "HSE06 band edges of the host in our DFT code (10 atoms): 80 s on 8 vCPUs (Intel Xeon).", "DD-RSH-CAM single point, with a search for lower states, in our DFT code, 2 runs (60 to 61 atoms): 562 to 905 s each on 8 vCPUs (AMD EPYC, Intel Xeon).", "DD-RSH-CAM relaxation, with a search for lower states, in our DFT code, 11 runs (60 to 61 atoms): 348 to 6,162 s each on 8 vCPUs (AMD EPYC, Intel Xeon).", "DD-RSH-CAM band edges of the host in our DFT code (10 atoms): 46 s on 16 vCPUs (AMD EPYC).", "DD-RSH-CAM relaxation of the host's own cell in our DFT code (10 atoms): 126 s on 8 vCPUs (AMD EPYC).", "DD-RSH-CAM band edges of the host in our DFT code (10 atoms): 94 s on 8 vCPUs (AMD EPYC).", "HSE06 single point of a reference in our DFT code (2 atoms): 29 s on 8 vCPUs (AMD EPYC).", "r²SCAN single point, with a search for lower states, in our DFT code, 8 runs (60 to 61 atoms): 42 to 277 s each on 8 vCPUs (AMD EPYC, Intel Xeon).", "r²SCAN single point of a reference in our DFT code (2 atoms): 8 s on 8 vCPUs (AMD EPYC).", "G₀W₀ of the host in our DFT code (10 atoms): 34 s on 16 vCPUs (Intel Xeon).", "G₀W₀ of a doped supercell in our DFT code (61 atoms): 306 s on 16 vCPUs (Intel Xeon)."]}